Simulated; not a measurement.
{"title": "Diffusion of K through Al, by vacancies", "series": ["Guests in Al, on the host's site", "K in elemental metals, on the host's site"], "method": "Plane-wave PAW DFT in our DFT code, in a neutral periodic cell of the ideal crystal, of fixed size, at 0 K, with no zero-point energy or spin–orbit coupling. The learned potential PET-MAD-S 1.6 proposed starting structures, and gives none of the values. r²SCAN relaxed them with quicker settings: a 2×2×2 k-mesh, a smearing of 0.2 eV, coarser grids, larger cores for a host's late metals, and plane waves that fade out around 390 eV. r²SCAN's energies are single points at those structures, on a 9×9×9 mesh (interpolated from a coarser one) with that cutoff at 390 eV and a search for lower electronic and magnetic states, and are extrapolated from a smearing of 0.1 eV to none. PBEsol, RPBE and optB86b-vdW gave single points on the coarse mesh, with spin only where r²SCAN has moments and with those structures stretched to each one's own lattice, and take r²SCAN's correction for the mesh.", "search": "The potential found 3 forms and tried 19 paths between them. r²SCAN then made 4 relaxations, screened the saddles that could matter by single points, and made 2 climbing-image elastic bands, from bent starts. No saddle's vibrations were calculated. The search allows one vacancy, within 5.1 Å of the guest, and at most one host atom on a wrong site, so it leaves out clusters of vacancies. This is diffusion through the perfect lattice, while in a real film grain boundaries are often much faster.", "definitions": "The migration barrier is the highest saddle of the lowest path found on which the guest can travel without end, over the defect's lowest form. The pair has to travel as a whole, so the vacancy must also get round the guest, or leave it and come back. A binding energy is positive where the two attract. The activation energies are the highest saddle over the lone guest on its site, with and without the cost of making the vacancy, and hold at low temperature while few guests are paired. But where a vacancy costs less than the binding energy, most guests on these sites are paired in equilibrium, so the one with equilibrium vacancies counts from the pair, and equals the migration barrier. Clusters aren't allowed for. A guest that prefers another sort of site has to pay that difference too. A removed host atom joins the host. A relaxation volume is by how much the defect would swell a free crystal, and directions are on the conventional cell's three axes.", "known_errors": "Against measurements, the main method's activation energies were 7% off on average (0.23 eV, and at worst 32% too low, for Pt in Pt) for self-diffusion in 9 metals, and 6% off on average (0.22 eV, and at worst 17% too high, for Al in Zr) for 14 solutes in Ni, W, Ti and Zr. Differences between guests in one host were off by 0.28 eV, which is 74% of their mean size, and 10 of the 11 over 0.3 eV had the right sign. That misses our mark for the differences. The barrier wasn't checked apart from the other terms. In tests, a final mesh 1.6 times as dense moved 9 barriers by 0.01 eV on average (0.4% of their size, and 0.03 eV at most), and 21 vacancies' formation energies by 0.03 eV on average (1.4% of their size, and 0.13 eV at most). Cells of twice the size moved 14 barriers by 0.09 eV on average (3.0% of their size, and 0.39 eV at most), and 12 vacancies' formation energies by 0.07 eV on average (2.3% of their size, and 0.29 eV at most). VASP in our DFT code's place moved 7 barriers by 0.01 eV on average (0.3% of their size, and 0.02 eV at most), and 4 vacancies' formation energies by 0.01 eV on average (0.3% of their size, and 0.02 eV at most). The search can miss a lower path or form. Of 53 routes that a test searched again, twice as hard and with other potentials, 4 ended with a saddle or a resting form over 0.1 eV lower, and 2 with one that much higher, by up to 23% of the barrier. Binding energies are less sure in proportion. The denser mesh moved 7 of them by 0.03 eV on average (9% of their size, and 0.06 eV at most), and the larger cells moved 10 by 0.04 eV (10%, and 0.14 eV at most).", "doubts": ["Some of these results are doubtful; see the notes after them."], "host": {"name": "Al", "structure": "face-centred cubic", "space_group": "Fm-3m (225)", "r²SCAN lattice constants, Å": [3.995, 3.995, 3.995], "r²SCAN bulk modulus, GPa": 91, "supercell": "108 sites, at least 11.98 Å from their images"}, "values": {"migration barrier, eV": {"r²SCAN": 1.0, "PBEsol": 0.83, "RPBE": 0.86, "optB86b-vdW": 0.79}, "vacancy's formation energy, eV": {"r²SCAN": 0.73, "PBEsol": 0.69, "RPBE": 0.55, "optB86b-vdW": 0.52}, "activation energy with equilibrium vacancies, eV": {"r²SCAN": 1.0, "PBEsol": 0.83, "RPBE": 0.86, "optB86b-vdW": 0.79}, "binding energy of the lowest pair, eV": {"r²SCAN": 0.86, "PBEsol": 0.7, "RPBE": 0.79, "optB86b-vdW": 0.73}, "activation energy at a fixed concentration of vacancies, eV": {"r²SCAN": 0.13, "PBEsol": 0.13, "RPBE": 0.07, "optB86b-vdW": 0.06}, "r²SCAN binding energy of a pair 4.89 Å apart, partly with the quicker settings, eV": 0.13, "the path's highest hop that moves the guest": {"in which": "an atom of Al moves 2.61 Å and the guest moves 1.32 Å", "its top over the lowest pair, eV": {"r²SCAN": 1.0, "PBEsol": 0.83, "RPBE": 0.86, "optB86b-vdW": 0.79}}, "directions": "That barrier is for travel in all three dimensions.", "agreement": "r²SCAN, PBEsol, RPBE and optB86b-vdW put the migration barrier from 0.79 to 1.00 eV, a spread of 21% of r²SCAN's value."}, "rates": {"about": "Each is log₁₀ of a rate in s⁻¹, as ν exp(−E/kT) with that functional's energy. ν is 4.2 THz, the frequency in a sine-shaped well of the limiting hop's r²SCAN height, length and mass. That leaves out the entropy and the number of equivalent hops, which can add two or more decades, and an error of 0.1 eV is 0.75 decades at 400 °C.", "one pair's passages over the highest saddle": {"100 °C": {"r²SCAN": -0.8, "PBEsol": 1.4, "RPBE": 1.0, "optB86b-vdW": 2.0}, "400 °C": {"r²SCAN": 5.2, "PBEsol": 6.4, "RPBE": 6.2, "optB86b-vdW": 6.7}, "800 °C": {"r²SCAN": 7.9, "PBEsol": 8.7, "RPBE": 8.6, "optB86b-vdW": 8.9}}, "one guest atom's, with equilibrium vacancies": {"100 °C": {"r²SCAN": -0.8, "PBEsol": 1.4, "RPBE": 1.0, "optB86b-vdW": 2.0}, "400 °C": {"r²SCAN": 5.2, "PBEsol": 6.4, "RPBE": 6.2, "optB86b-vdW": 6.7}, "800 °C": {"r²SCAN": 7.9, "PBEsol": 8.7, "RPBE": 8.6, "optB86b-vdW": 8.9}}}, "the lowest form, in r²SCAN": {"form": "The guest lies off the sites, 1.36 Å from the nearest. Empty sites: Al (1.4 Å from the guest), Al (1.5 Å from the guest).", "guest's nearest atoms' distances, Å": {"Al": [2.84, 2.84, 2.84, 2.84, 3.21, 3.21, 3.24, 3.24, 3.63, 3.63, 3.63, 3.63]}, "guest's moment, μB": 0.0, "relaxation volume, Å³": 19.0, "atoms around the guest (x y z from it, Å)": "Al 1.18 2.26 -1.25; Al -1.25 2.26 1.18; Al -1.25 -2.26 1.18; Al 1.18 -2.26 -1.25; Al 3.02 0.00 -1.11; Al -1.11 0.00 3.02; Al 1.04 0.00 -3.07; Al -3.07 0.00 1.04"}, "the highest saddle, in r²SCAN": {"on a hop in which": "an atom of Al moves 2.61 Å and the guest moves 1.32 Å", "guest's nearest atoms' distances, Å": {"Al": [2.91, 2.91, 2.93, 2.95, 3.02, 3.03, 3.1, 3.11, 3.13, 3.13, 3.15, 3.23, 3.62, 3.7]}, "guest's moment, μB": 0.0, "relaxation volume, Å³": 22.1, "atoms around the guest (x y z from it, Å)": "Al -0.43 -2.17 1.88; Al 1.89 -2.18 -0.43; Al 1.87 2.23 -0.31; Al -0.43 2.25 1.86; Al 1.80 0.05 -2.42; Al -2.45 0.04 1.78; Al -2.35 -2.00 -0.27; Al -0.26 -2.00 -2.36; Al -0.25 2.08 -2.33; Al -2.33 2.08 -0.27; Al 1.75 0.85 2.48; Al -2.28 0.04 -2.29"}, "path": {"about": "Energies here are r²SCAN's with the quicker settings, over form A, which is the lowest with the final ones. These hops can be repeated without end, and each round advances the guest by 1.41 Å along [0 1 1] on average.", "forms": {"A": {"energy, eV": 0.0, "form": "The guest lies off the sites, 1.36 Å from the nearest. Empty sites: Al (1.4 Å from the guest), Al (1.5 Å from the guest)."}, "B": {"energy, eV": 0.73, "form": "The guest is on a site of Al, 0.05 Å from its centre. Empty site: Al (4.8 Å from the guest)."}}, "hops": [{"from": "A", "to": "B", "in which": "an atom of Al moves 2.61 Å and the guest moves 1.32 Å", "top, eV": 0.93}, {"from": "B", "to": "A", "in which": "an atom of Al moves 2.61 Å and the guest moves 1.32 Å", "top, eV": 0.93}]}, "notes_on_the_results": {"doubts": ["In r²SCAN the guest binds a vacancy by more than one costs, so in equilibrium most guests would be paired, and its activation energy with equilibrium vacancies counts from the pair. Clusters with more vacancies weren't tried."]}, "run_times": ["r²SCAN relaxation of the perfect supercell, in our DFT code (108 atoms): 19 s on 16 vCPUs (AMD EPYC).", "r²SCAN single points at the full cutoff, on the fine mesh with a search for lower electronic states, and on the coarse mesh, in our DFT code, 5 runs (107 to 108 atoms): 16 to 18 s each on one H100.", "single points in PBEsol, RPBE, optB86b-vdW, in our DFT code, 4 runs (107 to 108 atoms): 7 to 12 s each on one H100.", "relaxations of a reference crystal or molecule in each functional, in our DFT code, 4 runs (1 to 2 atoms): 5 to 22 s each on 8 vCPUs (AMD EPYC, Intel Xeon).", "a search for forms and paths with the learned potential PET-MAD-S 1.6, which only proposes structures (107 atoms): 251 s on 8 vCPUs (Intel Xeon).", "a stretch of the search for the lowest path, which is many r²SCAN relaxations and elastic bands, in our DFT code (107 atoms): 35 s on one H100.", "a search for single sites' forms with the learned potential PET-MAD-S 1.6, which only proposes structures, 2 runs (107 to 108 atoms): 92 to 176 s each on 4 vCPUs (AMD EPYC).", "r²SCAN relaxations of one site, in our DFT code, 2 runs (107 to 108 atoms): 16 to 27 s each on 8 vCPUs (AMD EPYC, AMD EPYC 9755)."]}